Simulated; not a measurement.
{"series": "Guests on Te's site in Bi2Te3 (R-3m)", "what_changes": "the guest", "about": "These values are gathered from the members' own records, and the series may have further members that aren't given here. A pair of members is compared in the methods that have both. The methods disagree on it if two put it in opposite orders, each by more than any stated margin, and it's otherwise too close to tell if one is within that margin. Signs are counted likewise. A percentage is null where the mean size is within the margin. Agreement between methods doesn't show that they're right.", "quantities": [{"quantity": "the donor level, at which it stops being positive, in eV below the conduction-band bottom", "methods_and_checks": ["Each member is one guest atom in a supercell at one k-point, corrected for the cell's size, and usually by a larger cell in r²SCAN, which in narrow gaps has four. With VASP its structures were searched for in PBEsol and relaxed in r²SCAN, with rVV10 where that is named. The hybrids HSE06 and DD-RSH-CAM, in our DFT code, start mainly from those and from each other's, and r²SCAN's levels are set against HSE06's band edges, so the three aren't independent. Spin–orbit coupling is left out. Where an element has several sites, members may be on different ones. A value that isn't settled is left out, and the members' own records have further doubts. On 104 measured levels r²SCAN was 14% of the gap off on average, which passed our mark. It missed on 3d metals on a site and in Ge. On 105 measured levels HSE06 was 13% of the gap off on average, which passed our mark. It missed on 3d metals on a site, on interstitials and in Ge. On 98 measured levels DD-RSH-CAM was 16% of the gap off on average, which passed our mark. It missed on 3d metals on a site, on interstitials, in Ge, on single acceptors, on interstitial hydrogen and on 3d metals. The tests of the method as it's run here weren't blind: the calculation, and our rules for which values count, were refined after results on those cases had been seen, though nothing was fitted to them. In earlier blind tests against measurement, all three passed our mark on hydrogen and missed it on single donors, and r²SCAN passed it on 3d metals and missed it on single acceptors. A level in the gap is never negative, so the tally of signs says nothing here."], "members": [{"member": "H", "note": "It is (+1/−3) in each method.", "r²SCAN+rVV10": 0.26, "HSE06": 0.24, "DD-RSH-CAM": 0.2}, {"member": "B", "note": "It is (+4/−1) in r²SCAN+rVV10 and DD-RSH-CAM. It is (+5/−1) in HSE06.", "r²SCAN+rVV10": 0.48, "HSE06": 0.46, "DD-RSH-CAM": 0.42}, {"member": "C", "note": "None is counted, though there may be one, in DD-RSH-CAM. It isn't settled in r²SCAN+rVV10 and HSE06. At a charge of +3 the larger supercell gave no usable energy for its lowest state."}, {"member": "N", "note": "None was found in each method."}, {"member": "O", "note": "It is (+2/0) in HSE06. None was found in r²SCAN+rVV10 and DD-RSH-CAM.", "HSE06": 0.86}, {"member": "F", "note": "It is (+1/−1) in each method.", "r²SCAN+rVV10": 0.16, "HSE06": 0.11, "DD-RSH-CAM": 0.09}, {"member": "Si", "note": "It is (+4/0) in each method.", "r²SCAN+rVV10": 0.57, "HSE06": 0.51, "DD-RSH-CAM": 0.5}, {"member": "P", "note": "None was found in each method."}, {"member": "S", "note": "None was found in each method."}, {"member": "Cl", "note": "A hydrogen-like model gives it in each method.", "r²SCAN+rVV10": 0.0, "HSE06": 0.0, "DD-RSH-CAM": 0.0}, {"member": "Ge", "note": "It is (+4/−2) in r²SCAN+rVV10 and HSE06. It is (+4/−1) in DD-RSH-CAM. A spread carrier makes it less sure in DD-RSH-CAM.", "r²SCAN+rVV10": 0.57, "HSE06": 0.51, "DD-RSH-CAM": 0.51}, {"member": "As", "note": "It is (+1/−1) in HSE06. None was found in r²SCAN+rVV10 and DD-RSH-CAM.", "HSE06": 0.85}, {"member": "Se", "note": "None was found in each method."}, {"member": "Br", "note": "A hydrogen-like model gives it in each method.", "r²SCAN+rVV10": 0.0, "HSE06": 0.0, "DD-RSH-CAM": 0.0}, {"member": "Sn", "note": "It is (+4/0) in HSE06. None is counted, though there may be one, in r²SCAN+rVV10 and DD-RSH-CAM.", "HSE06": 0.57}, {"member": "Sb", "note": "It is (+1/−1) in r²SCAN+rVV10 and HSE06. None was found in DD-RSH-CAM.", "r²SCAN+rVV10": 0.8, "HSE06": 0.75}, {"member": "I", "note": "A hydrogen-like model gives it in each method.", "r²SCAN+rVV10": 0.0, "HSE06": 0.0, "DD-RSH-CAM": 0.0}], "agreement": {"margin": 0.05, "all methods": {"on_each_member's_sign": {"agree": 6, "disagree": 0, "too_close_to_tell": 3}, "on_each_pair's_order": {"agree": 30, "disagree": 0, "too_close_to_tell": 6}}, "r²SCAN+rVV10 against HSE06": {"on_each_member's_sign": {"agree": 6, "disagree": 0, "too_close_to_tell": 3}, "on_each_pair's_order": {"agree": 30, "disagree": 0, "too_close_to_tell": 6}, "mean_difference": 0.0289, "mean_absolute_difference_as_percent_of_the_mean_size": 10.1, "mean_absolute_difference_in_changes_between_members_as_percent_of_their_mean_size": 9.3}, "DD-RSH-CAM against HSE06": {"on_each_member's_sign": {"agree": 5, "disagree": 0, "too_close_to_tell": 3}, "on_each_pair's_order": {"agree": 22, "disagree": 0, "too_close_to_tell": 6}, "mean_difference": -0.0138, "mean_absolute_difference_as_percent_of_the_mean_size": 6.0, "mean_absolute_difference_in_changes_between_members_as_percent_of_their_mean_size": 7.2}}}, {"quantity": "the acceptor level, at which it turns negative, in eV above the valence-band top", "methods_and_checks": ["Each member is one guest atom in a supercell at one k-point, corrected for the cell's size, and usually by a larger cell in r²SCAN, which in narrow gaps has four. With VASP its structures were searched for in PBEsol and relaxed in r²SCAN, with rVV10 where that is named. The hybrids HSE06 and DD-RSH-CAM, in our DFT code, start mainly from those and from each other's, and r²SCAN's levels are set against HSE06's band edges, so the three aren't independent. Spin–orbit coupling is left out. Where an element has several sites, members may be on different ones. A value that isn't settled is left out, and the members' own records have further doubts. On 104 measured levels r²SCAN was 14% of the gap off on average, which passed our mark. It missed on 3d metals on a site and in Ge. On 105 measured levels HSE06 was 13% of the gap off on average, which passed our mark. It missed on 3d metals on a site, on interstitials and in Ge. On 98 measured levels DD-RSH-CAM was 16% of the gap off on average, which passed our mark. It missed on 3d metals on a site, on interstitials, in Ge, on single acceptors, on interstitial hydrogen and on 3d metals. The tests of the method as it's run here weren't blind: the calculation, and our rules for which values count, were refined after results on those cases had been seen, though nothing was fitted to them. In earlier blind tests against measurement, all three passed our mark on hydrogen and missed it on single donors, and r²SCAN passed it on 3d metals and missed it on single acceptors. A level in the gap is never negative, so the tally of signs says nothing here."], "members": [{"member": "H", "note": "It is (+1/−3) in each method.", "r²SCAN+rVV10": 0.58, "HSE06": 0.62, "DD-RSH-CAM": 0.49}, {"member": "B", "note": "It is (+4/−1) in r²SCAN+rVV10 and DD-RSH-CAM. It is (+5/−1) in HSE06.", "r²SCAN+rVV10": 0.36, "HSE06": 0.41, "DD-RSH-CAM": 0.27}, {"member": "N", "note": "A hydrogen-like model gives it in each method.", "r²SCAN+rVV10": 0.0, "HSE06": 0.0, "DD-RSH-CAM": 0.0}, {"member": "O", "note": "None was found in each method."}, {"member": "F", "note": "It is (+1/−1) in each method.", "r²SCAN+rVV10": 0.69, "HSE06": 0.75, "DD-RSH-CAM": 0.6}, {"member": "Si", "note": "It is (0/−2) in each method.", "r²SCAN+rVV10": 0.37, "HSE06": 0.43, "DD-RSH-CAM": 0.28}, {"member": "P", "note": "A hydrogen-like model gives it in each method.", "r²SCAN+rVV10": 0.0, "HSE06": 0.0, "DD-RSH-CAM": 0.0}, {"member": "S", "note": "None was found in each method."}, {"member": "Cl", "note": "None was found in each method."}, {"member": "Ge", "note": "It is (+4/−2) in r²SCAN+rVV10 and HSE06. It is (+4/−1) in DD-RSH-CAM. A spread carrier makes it less sure in DD-RSH-CAM.", "r²SCAN+rVV10": 0.28, "HSE06": 0.35, "DD-RSH-CAM": 0.19}, {"member": "As", "note": "It is (+1/−1) in HSE06. A hydrogen-like model gives it in r²SCAN+rVV10 and DD-RSH-CAM.", "r²SCAN+rVV10": 0.0, "HSE06": 0.01, "DD-RSH-CAM": 0.0}, {"member": "Se", "note": "None was found in each method."}, {"member": "Br", "note": "None was found in each method."}, {"member": "Sn", "note": "It isn't settled in DD-RSH-CAM.", "r²SCAN+rVV10": 0.37, "HSE06": 0.49}, {"member": "Sb", "note": "It is (+1/−1) in r²SCAN+rVV10 and HSE06. A hydrogen-like model gives it in DD-RSH-CAM.", "r²SCAN+rVV10": 0.04, "HSE06": 0.11, "DD-RSH-CAM": 0.0}, {"member": "I", "note": "None is counted, though there may be one, in each method."}], "agreement": {"margin": 0.05, "all methods": {"on_each_member's_sign": {"agree": 6, "disagree": 0, "too_close_to_tell": 4}, "on_each_pair's_order": {"agree": 36, "disagree": 0, "too_close_to_tell": 9}}, "HSE06 against r²SCAN+rVV10": {"on_each_member's_sign": {"agree": 6, "disagree": 0, "too_close_to_tell": 4}, "on_each_pair's_order": {"agree": 36, "disagree": 0, "too_close_to_tell": 9}, "mean_difference": 0.048, "mean_absolute_difference_as_percent_of_the_mean_size": 17.8, "mean_absolute_difference_in_changes_between_members_as_percent_of_their_mean_size": 14.7}, "DD-RSH-CAM against r²SCAN+rVV10": {"on_each_member's_sign": {"agree": 5, "disagree": 0, "too_close_to_tell": 4}, "on_each_pair's_order": {"agree": 29, "disagree": 0, "too_close_to_tell": 7}, "mean_difference": -0.0544, "mean_absolute_difference_as_percent_of_the_mean_size": 21.1, "mean_absolute_difference_in_changes_between_members_as_percent_of_their_mean_size": 15.5}}}, {"quantity": "formation energy from the elements at 0 K, with the Fermi level in mid-gap, in eV", "methods_and_checks": ["The guest comes from its element at 0 K, and any atom that it replaces returns to its own, so no compound limits their chemical potentials. The Fermi level is in the middle of HSE06's gap, and each method has its own lowest charge there. The elements have r²SCAN's structures and magnetic orders in each method, but for weak moments and moves worth under 0.05 eV, and any change that r²SCAN found in a larger supercell is added in each. Unless it's noted otherwise, the r²SCAN and rev-vdW-DF2 values are VASP's, shifted by our DFT code's difference from it on single points in r²SCAN. The HSE06 value comes from the same code and supercells as its levels, with no dispersion forces. The rev-vdW-DF2 value comes from single points in VASP on r²SCAN's structures and spins, at each charge within 0.5 eV of the lowest in r²SCAN. HSE06's and rev-vdW-DF2's formation energies haven't been checked against measurements."], "members": [{"member": "H", "r²SCAN+rVV10": 1.82, "HSE06": 1.58, "rev-vdW-DF2": 1.78}, {"member": "B", "r²SCAN+rVV10": 3.96, "HSE06": 3.77, "rev-vdW-DF2": 3.93}, {"member": "C", "note": "The charge in mid-gap is −1 in r²SCAN+rVV10, −2 in rev-vdW-DF2. At a charge of +3 the larger supercell gave no usable energy for its lowest state.", "r²SCAN+rVV10": 4.92, "rev-vdW-DF2": 4.76}, {"member": "N", "r²SCAN+rVV10": 2.66, "HSE06": 2.93, "rev-vdW-DF2": 2.55}, {"member": "O", "r²SCAN+rVV10": -0.54, "HSE06": -0.31, "rev-vdW-DF2": -0.68}, {"member": "F", "r²SCAN+rVV10": -2.02, "HSE06": -1.99, "rev-vdW-DF2": -1.96}, {"member": "Si", "r²SCAN+rVV10": 2.46, "HSE06": 2.43, "rev-vdW-DF2": 2.14}, {"member": "P", "r²SCAN+rVV10": 1.13, "HSE06": 1.14, "rev-vdW-DF2": 1.01}, {"member": "S", "r²SCAN+rVV10": 0.0, "HSE06": 0.07, "rev-vdW-DF2": -0.06}, {"member": "Cl", "r²SCAN+rVV10": -1.16, "HSE06": -0.91, "rev-vdW-DF2": -1.07}, {"member": "Ge", "r²SCAN+rVV10": 1.88, "HSE06": 1.83, "rev-vdW-DF2": 1.52}, {"member": "As", "r²SCAN+rVV10": 0.78, "HSE06": 0.79, "rev-vdW-DF2": 0.67}, {"member": "Se", "r²SCAN+rVV10": -0.26, "HSE06": -0.21, "rev-vdW-DF2": -0.24}, {"member": "Br", "r²SCAN+rVV10": -0.69, "HSE06": -0.67, "rev-vdW-DF2": -0.61}, {"member": "Sn", "note": "The charge in mid-gap is −1 in r²SCAN+rVV10, 0 in HSE06, −1 in rev-vdW-DF2.", "r²SCAN+rVV10": 1.45, "HSE06": 1.4, "rev-vdW-DF2": 1.18}, {"member": "Sb", "r²SCAN+rVV10": 0.75, "HSE06": 0.72, "rev-vdW-DF2": 0.65}, {"member": "I", "r²SCAN+rVV10": -0.18, "HSE06": -0.17, "rev-vdW-DF2": -0.18}], "agreement": {"margin": 0.1, "all methods": {"on_each_member's_sign": {"agree": 16, "disagree": 0, "too_close_to_tell": 1}, "on_each_pair's_order": {"agree": 131, "disagree": 1, "too_close_to_tell": 4}}, "rev-vdW-DF2 against r²SCAN+rVV10": {"on_each_member's_sign": {"agree": 16, "disagree": 0, "too_close_to_tell": 1}, "on_each_pair's_order": {"agree": 132, "disagree": 0, "too_close_to_tell": 4}, "mean_difference": -0.0924, "mean_absolute_difference_as_percent_of_the_mean_size": 7.8, "mean_absolute_difference_in_changes_between_members_as_percent_of_their_mean_size": 7.1}, "HSE06 against r²SCAN+rVV10": {"on_each_member's_sign": {"agree": 15, "disagree": 0, "too_close_to_tell": 1}, "on_each_pair's_order": {"agree": 116, "disagree": 0, "too_close_to_tell": 4}, "mean_difference": 0.0225, "mean_absolute_difference_as_percent_of_the_mean_size": 7.1, "mean_absolute_difference_in_changes_between_members_as_percent_of_their_mean_size": 8.3}}}, {"quantity": "its charge with the Fermi level in mid-gap", "methods_and_checks": ["Each member is one guest atom in a supercell at one k-point, corrected for the cell's size, and usually by a larger cell in r²SCAN, which in narrow gaps has four. With VASP its structures were searched for in PBEsol and relaxed in r²SCAN, with rVV10 where that is named. The hybrids HSE06 and DD-RSH-CAM, in our DFT code, start mainly from those and from each other's, and r²SCAN's levels are set against HSE06's band edges, so the three aren't independent. Spin–orbit coupling is left out. Where an element has several sites, members may be on different ones. A value that isn't settled is left out, and the members' own records have further doubts. On 104 measured levels r²SCAN was 14% of the gap off on average, which passed our mark. It missed on 3d metals on a site and in Ge. On 105 measured levels HSE06 was 13% of the gap off on average, which passed our mark. It missed on 3d metals on a site, on interstitials and in Ge. On 98 measured levels DD-RSH-CAM was 16% of the gap off on average, which passed our mark. It missed on 3d metals on a site, on interstitials, in Ge, on single acceptors, on interstitial hydrogen and on 3d metals. The tests of the method as it's run here weren't blind: the calculation, and our rules for which values count, were refined after results on those cases had been seen, though nothing was fitted to them. In earlier blind tests against measurement, all three passed our mark on hydrogen and missed it on single donors, and r²SCAN passed it on 3d metals and missed it on single acceptors. In the tallies, a charge of 0 or two equal charges count as too close to tell."], "members": [{"member": "H", "r²SCAN+rVV10": 1.0, "HSE06": 1.0, "DD-RSH-CAM": 1.0}, {"member": "B", "r²SCAN+rVV10": -1.0, "HSE06": -1.0, "DD-RSH-CAM": -1.0}, {"member": "C", "note": "At a charge of +3 the larger supercell gave no usable energy for its lowest state.", "r²SCAN+rVV10": -1.0, "DD-RSH-CAM": -2.0}, {"member": "N", "r²SCAN+rVV10": -1.0, "HSE06": -1.0, "DD-RSH-CAM": -1.0}, {"member": "O", "r²SCAN+rVV10": 0.0, "HSE06": 0.0, "DD-RSH-CAM": 0.0}, {"member": "F", "r²SCAN+rVV10": 1.0, "HSE06": 1.0, "DD-RSH-CAM": 1.0}, {"member": "Si", "r²SCAN+rVV10": -2.0, "HSE06": 0.0, "DD-RSH-CAM": -2.0}, {"member": "P", "r²SCAN+rVV10": -1.0, "HSE06": -1.0, "DD-RSH-CAM": -1.0}, {"member": "S", "r²SCAN+rVV10": 0.0, "HSE06": 0.0, "DD-RSH-CAM": 0.0}, {"member": "Cl", "r²SCAN+rVV10": 1.0, "HSE06": 1.0, "DD-RSH-CAM": 1.0}, {"member": "Ge", "r²SCAN+rVV10": -2.0, "HSE06": -2.0, "DD-RSH-CAM": -2.0}, {"member": "As", "r²SCAN+rVV10": -1.0, "HSE06": -1.0, "DD-RSH-CAM": -1.0}, {"member": "Se", "r²SCAN+rVV10": 0.0, "HSE06": 0.0, "DD-RSH-CAM": 0.0}, {"member": "Br", "r²SCAN+rVV10": 1.0, "HSE06": 1.0, "DD-RSH-CAM": 1.0}, {"member": "Sn", "r²SCAN+rVV10": -1.0, "HSE06": 0.0}, {"member": "Sb", "r²SCAN+rVV10": -1.0, "HSE06": -1.0, "DD-RSH-CAM": -1.0}, {"member": "I", "r²SCAN+rVV10": 1.0, "HSE06": 1.0, "DD-RSH-CAM": 1.0}], "agreement": {"all methods": {"on_each_member's_sign": {"agree": 12, "disagree": 0, "too_close_to_tell": 5}, "on_each_pair's_order": {"agree": 87, "disagree": 5, "too_close_to_tell": 43}}, "HSE06 against r²SCAN+rVV10": {"on_each_member's_sign": {"agree": 11, "disagree": 0, "too_close_to_tell": 5}, "on_each_pair's_order": {"agree": 79, "disagree": 5, "too_close_to_tell": 36}, "mean_difference": 0.188, "mean_absolute_difference_as_percent_of_the_mean_size": 20.0, "mean_absolute_difference_in_changes_between_members_as_percent_of_their_mean_size": 29.3}, "DD-RSH-CAM against r²SCAN+rVV10": {"on_each_member's_sign": {"agree": 13, "disagree": 0, "too_close_to_tell": 3}, "on_each_pair's_order": {"agree": 89, "disagree": 0, "too_close_to_tell": 31}, "mean_difference": -0.0625, "mean_absolute_difference_as_percent_of_the_mean_size": 6.7, "mean_absolute_difference_in_changes_between_members_as_percent_of_their_mean_size": 10.2}}}, {"quantity": "the distance from the guest to its nearest atom at that charge, in Å", "methods_and_checks": ["It is VASP's, in the first supercell, after a search in PBEsol, and wasn't checked against measurement. Each functional relaxes from the last one's structure, and stops once it's predicted to gain under 8 meV more (16 in r²SCAN, after its first step), so distances may be a few hundredths of an Å off its own minimum, or still the last one's."], "members": [{"member": "H", "r²SCAN+rVV10": 1.9}, {"member": "B", "r²SCAN+rVV10": 2.3}, {"member": "C", "note": "At a charge of +3 the larger supercell gave no usable energy for its lowest state.", "r²SCAN+rVV10": 2.33}, {"member": "N", "r²SCAN+rVV10": 2.24}, {"member": "O", "r²SCAN+rVV10": 2.3}, {"member": "F", "r²SCAN+rVV10": 2.5}, {"member": "Si", "r²SCAN+rVV10": 2.81}, {"member": "P", "r²SCAN+rVV10": 2.72}, {"member": "S", "r²SCAN+rVV10": 2.77}, {"member": "Cl", "r²SCAN+rVV10": 3.28}, {"member": "Ge", "r²SCAN+rVV10": 2.87}, {"member": "As", "r²SCAN+rVV10": 2.82}, {"member": "Se", "r²SCAN+rVV10": 3.15}, {"member": "Br", "r²SCAN+rVV10": 3.33}, {"member": "Sn", "r²SCAN+rVV10": 3.08}, {"member": "Sb", "r²SCAN+rVV10": 3.0}, {"member": "I", "r²SCAN+rVV10": 3.39}]}]}